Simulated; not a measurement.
{"step": "SiFN(CH3)2* → N(CH3)2* + SiF*", "face": "tetragonal MoSi₂(110)", "about": "Part of a network of reactions for the thermal atomic layer deposition of MoSi2 on itself. The slab was cut from the crystal at rev-vdW-DF2's lattice (a = 3.215, c = 7.867 Å), and is 6.8 Å thick, with its lowest 50% of atoms held and Mo and Si outermost. In rev-vdW-DF2 its surface energy is 8% above that of the lowest face that was tried, (112), at chemical potentials midway between those of the film's equilibria with its two neighbouring solids. In rev-vdW-DF2's tests of this slab with Cl, CO and an adatom, a finer k-mesh than the energies' moved an energy of adsorption by up to 0.005 eV (0.2%), a wider cell (where the site was the same) by 0.007 eV (0.3%), and more held layers by 0.04 eV (2.1%), where the percentages are of those energies' mean size. The film is taken to be this form of the crystal, though it may grow in another, or be amorphous.", "method": "Plane-wave PAW DFT in our DFT code. rev-vdW-DF2 made the structures and vibrations, from starts that learned potentials proposed, and r²SCAN+rVV10, optB88-vdW and RPBE are single points on those structures. optB88-vdW is close kin to rev-vdW-DF2, so their agreement shows little, and RPBE has no dispersion, so it binds large fragments too weakly. A star marks what is adsorbed. Each fragment is alone in its cell on a clean face, where a film that grows is crowded and rough. Energies are electronic, with no zero-point energy unless they say so. The slab is Mo28Si56, with its lowest 42 atoms held, in a cell of 1.25 nm² by 25 Å, with a dipole correction. Its k-mesh is 2×2 shifted for structures and 3×3 for energies, which are extrapolated from a Gaussian smearing of 0.2 eV. Each energy had a search for lower electronic states. rev-vdW-DF2's also tested for a magnet, and the other methods have spin only where it found one. Wavenumbers are with the slab held still, so by the reduced mass the stretch of a bond to one of its atoms is too low, by up to about half where that atom is much the lighter. Reactants and products are each at their lowest found, and apart, from runs that aren't among those timed here. Atoms count as bonded within 1.22 times the sum of their covalent radii plus 0.1 Å, and hollows of different stacking aren't told apart.", "search": "The learned potential PET-MAD began 18 scans and 40 guesses with the bonds half made, and refined the lowest, which it also tried at 24 other places. Another learned potential climbed from 32 copies of the lowest tops. DFT tried 4 of the lowest paths, and a lower one may exist. Moves between sites and conformers are taken to be faster than the step. One calculator jumped between all these structures, which is the likely cause of any warning on its trajectory's energy.", "known_errors": ["Against 15 barriers of small molecules on Ru, Rh, Ir and NiAl, derived from measurements (three are those of functionals that match molecular beams, one of them RPBE), the mean absolute error was 0.41 eV (46% of the mean size) in rev-vdW-DF2, 0.50 (55%) in r²SCAN+rVV10, 0.35 (39%) in optB88-vdW and 0.16 (18%) in RPBE. On average rev-vdW-DF2 put the 7 from the gas 0.56 eV (77%) too low, the 5 splittings on the surface 0.29 eV (31%) too low and the 3 recombinations 0.28 eV (22%) too high. In rev-vdW-DF2, 29 differences between them of over 0.2 eV (0.87 on average) were 58% off, and 86% had the right sign. So rev-vdW-DF2 missed our pass mark (0.2 eV and 25%, with differences under 50% off and 85% right in sign). RPBE met it. Trends between faces are barely tested. No measured case had a halogen, a precursor or a large ligand, or was on Mo or a silicide.", "A random 162 steps were searched again on PET-MAD alone, about three times as hard and from another seed. In rev-vdW-DF2 its top was over 0.1 eV lower (about 14% of a typical barrier) in 24, and that much higher in 11. Only 10 of the lower ones were converged saddles that lead to the products, and those were at most 0.5 eV lower.", "As a test of the program alone, VASP made r²SCAN+rVV10 single points on the same structures for 1099 steps of smaller fragments without spin. Its barriers differed from our DFT code's by a mean 0.004 eV (0.6% of their mean size), and by at most 0.03."], "outcome": "The top is a saddle that was converged on DFT's forces, with a negative curvature along its mode. DFT relaxations from its two sides gave the structures before and after it. Those could stop at 0.05 eV/Å, so either may be a shelf and no true minimum.", "top_above_the_reactants_eV": {"rev-vdW-DF2": 0.86, "r²SCAN+rVV10": 0.99, "optB88-vdW": 0.88, "RPBE": 0.91, "range": "0.13 eV, 14% of their mean size (0.13 eV without RPBE)"}, "reaction_energy_eV": {"rev-vdW-DF2": 0.43, "r²SCAN+rVV10": 0.56, "optB88-vdW": 0.45, "RPBE": 0.33, "range": "0.23 eV, 52% of their mean size (0.13 eV without RPBE)", "signs": "agree"}, "rates": {"about": "By transition-state theory, at kT/h over the highest in free energy of the top and the two sides, with no tunnelling, diffusion or count of equivalent paths. Where two fragments meet, a constant is per site, and is to be multiplied by both coverages. The adsorbate's atoms vibrate harmonically on a rigid slab, with imaginary modes and those under 50 cm⁻¹ raised to that, which understates the entropy of what is loosely bound.", "°C": [200, 300, 400], "forward": {"rev-vdW-DF2_zero_point_change_to_the_top_eV": -0.07, "rev-vdW-DF2_prefactor_over_the_top_at_300_°C_per_s": "1.9e+13", "log10_rate_constant_per_s": {"rev-vdW-DF2": [4.8, 6.3, 7.4], "r²SCAN+rVV10": [3.5, 5.2, 6.5], "optB88-vdW": [4.6, 6.2, 7.3], "RPBE": [4.3, 6.0, 7.1], "range": [1.3, 1.1, 0.9], "range_without_RPBE": [1.3, 1.1, 0.9]}}, "backward": {"rev-vdW-DF2_zero_point_change_to_the_top_eV": 0.0, "rev-vdW-DF2_prefactor_over_the_top_at_300_°C_per_s": "4.1e+11", "log10_rate_constant_per_s": {"rev-vdW-DF2": [7.0, 7.8, 8.4], "r²SCAN+rVV10": [7.1, 7.9, 8.4], "optB88-vdW": [7.0, 7.8, 8.4], "RPBE": [5.5, 6.5, 7.3], "range": [1.6, 1.4, 1.1], "range_without_RPBE": [0.1, 0.1, 0.0]}}}, "in_rev-vdW-DF2": {"apart": {"SiFN(CH3)2*": "N to 1 Mo; Si to 2 Mo and 2 Si", "N(CH3)2*": "N to 1 Mo", "SiF*": "Si to 2 Mo and 2 Si"}, "along_the_path": {"before": {"eV_against_the_top_on_the_structures_mesh": -0.87, "parting_N5–Si10_Å": 1.82, "bonded": "N to 1 Mo; Si to 2 Mo and 2 Si"}, "top": {"eV_against_the_top_on_the_structures_mesh": 0.0, "parting_N5–Si10_Å": 2.62, "bonded": "N to 1 Mo; Si to 2 Mo and 2 Si"}, "after": {"eV_against_the_top_on_the_structures_mesh": -0.08, "parting_N5–Si10_Å": 3.21, "bonded": "N to 1 Mo; Si to 1 Mo and 2 Si"}}, "at_the_top": {"bonds_to_the_slab_Å": {"N5–Mo(s)": [2.08], "Si10–Si(s)": [2.27, 2.27], "Si10–Mo(s)": [2.73, 2.95]}, "own_bonds_Å": {"C1–N5": 1.45, "N5–C6": 1.45, "Si10–F11": 1.62}, "bader_charge_e": -0.57, "bader_charges_e": {"C1": 0.33, "N5": -1.07, "C6": 0.33, "Si10": 0.68, "F11": -0.86}, "work_function_eV": {"clean": 4.45, "with_it": 4.39}, "d_band_centre_of_the_bonded_atoms_when_clean_eV": -0.11, "largest_move_of_a_slab_atom_Å": 0.24, "wavenumbers_cm-1": "161i 61 86 90 134 158 196 206 246 269 286 328 333 536 832 918 1025 1048 1075 1136 1187 1374 1391 1404 1417 1427 1431 2820 2827 2913 2917 2957 2960", "structure_Å": "C1 0.00 0.00 2.96; H2 -0.46 -1.01 2.96; H3 -0.75 0.69 2.54; H4 0.19 0.29 4.01; N5 1.23 0.02 2.19; C6 2.35 -0.47 2.96; H7 2.30 -0.11 4.01; H8 2.39 -1.58 2.97; H9 3.31 -0.12 2.53; Si10 1.73 2.55 1.68; F11 1.73 2.57 3.29; Mo(s) 1.25 0.10 0.10; Si(s) 3.16 2.07 -0.01; Si(s) 0.21 2.64 0.00; Mo(s) 2.12 4.62 -0.05"}}, "run_times": ["a search for a fragment's poses with the learned potential PET-MAD (95 atoms): 636 s on 16 vCPUs (AMD EPYC).", "a search for a step's saddles with the learned potential PET-MAD (95 atoms): 1,571 s on 16 vCPUs (Intel Xeon).", "rev-vdW-DF2 search for a saddle and its ends in our DFT code, with the learned potential PET-MAD choosing the steps, 2 runs (95 atoms): 1,021 to 1,726 s each on 16 vCPUs (AMD EPYC, Intel Xeon).", "rev-vdW-DF2 relaxation of a slab in our DFT code (84 atoms): 23 s on 16 vCPUs (AMD EPYC).", "rev-vdW-DF2 single point on a slab in our DFT code, with a search for lower electronic states, 3 runs (84 to 95 atoms): 23 to 313 s each on 16 vCPUs (AMD EPYC).", "r²SCAN+rVV10 single point on a slab in our DFT code, with a search for lower electronic states, 2 runs (84 to 95 atoms): 89 to 350 s each on 16 vCPUs (AMD EPYC, Intel Xeon).", "optB88-vdW single point on a slab in our DFT code, with a search for lower electronic states, 2 runs (84 to 95 atoms): 34 to 94 s each on 16 vCPUs (AMD EPYC, Intel Xeon).", "RPBE single point on a slab in our DFT code, with a search for lower electronic states, 2 runs (84 to 95 atoms): 37 to 38 s each on 16 vCPUs (AMD EPYC).", "searches for saddles and their ends with a learned potential, and not DFT (95 atoms): 22 s on one shared H100.", "rev-vdW-DF2 force constants of an adsorbate by finite differences in our DFT code, 2 runs (95 atoms): 598 to 700 s each on 16 vCPUs (AMD EPYC, Intel Xeon)."]}